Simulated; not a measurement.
{"formula": "Li3BO3", "space_group": "P2_1/c", "property": "point defect", "of": {"defect": "Be on B's site"}, "method": {"name": "HSE06 supercell at one k-point, with the atoms held where r²SCAN left them after a search in PBEsol, and corrected for its size", "program": "VASP 6.6.1, with our DFT code for the band gap and the permittivities, and pydefect 0.10.1 for the correction", "known_error": "Only two deep acceptors' levels were checked, which were 0.06 and 0.13 eV deeper than measured; it binds localised holes less deeply than our study in r²SCAN, by up to 2 eV in the widest gaps."}, "notes": ["Charges from +1 to −1 were calculated, in a supercell of 112 atoms whose images lie 9.5 Å apart. There, at one mean-value k-point, away from Γ, VASP relaxed nine defect structures with PBEsol, and then, with r²SCAN, the best at each charge that the defect held. A relaxation stops, often at its first step in the second functional, once it is predicted to gain under 4 meV more in the first or 8 meV in the second, and that gain is counted. One that runs out of steps may have up to 50 meV left. The size correction (after Kumagai and Oba) uses a static permittivity of 5.3 to 8.5 by axis.", "This Be has no valence electron left to give once the defect's charge is −1, so at +1 the further holes are on the host's atoms. Only the nearest neighbours are listed, so longer bonds may be left out.", "The remaining notes are on the crystal's structure and ground state.", "The gap in r²SCAN is typically 20 to 30% too narrow, by our tests."], "caution": "Some of these results are doubtful; see the notes after them.", "structure": {"cell": {"a": 3.24, "b": 9.143, "c": 8.272, "beta": 101}, "sites": [["Li", "4e", 0.0087, 0.2324, 0.4826], ["Li", "4e", 0.2239, 0.0231, 0.8879], ["Li", "4e", 0.4076, 0.5729, 0.8671], ["B", "4e", 0.302, 0.1861, 0.2458], ["O", "4e", 0.1363, 0.1736, 0.7215], ["O", "4e", 0.2725, 0.0935, 0.1118], ["O", "4e", 0.4728, 0.1375, 0.4015]], "relaxed_in": "r²SCAN", "starting_structure": "a measured one from the Crystallography Open Database"}, "values": {"host_band_gap_eV": 7.27, "stable_charges": [1, 0, -1], "further_charges_may_be_stable": true, "transition_levels": [{"charges": "+1/0", "above_valence_band_eV": 1.14, "below_conduction_band_eV": 6.13}, {"charges": "0/-1", "above_valence_band_eV": 1.47, "below_conduction_band_eV": 5.8}]}, "ground_state": {"method": "r²SCAN", "program": "our DFT code", "energy_above_hull_meV_per_atom": 0, "magnetic_order": "none"}, "notes_on_the_results": {"notes": ["VASP then ran HSE06 on three of the defect's structures and on the perfect cell, with the atoms held. Those are the states that were stable in r²SCAN or might become so, and the hybrid hasn't tested any other charge. The valence-band top is the perfect cell's highest level, moved by r²SCAN's step from its k-point to the true top, and the gap of 7.3 eV is HSE06's by our DFT code.", "As the Fermi level rises through the gap, the defect's charge goes from +1 to 0, then −1. (+1/0) lies 1.14 eV above the valence-band top and 6.13 eV below the conduction-band bottom. (0/−1) lies 1.47 eV above the valence-band top and 5.80 eV below the conduction-band bottom.", "Counting from the valence-band top, the study from r²SCAN's energies, in the same gap, has (0/−1) at 2.47 eV. That study's energy at a charge of 0 isn't plain r²SCAN's, whose self-interaction tends to spread a carrier. The trapped hole's energy is taken from its orbital, as calculated in the same structure without that carrier.", "At a charge of −1, it has 3 O at 1.52 to 1.55 Å, where B had 3 O at 1.38 Å. At a charge of 0, with one unpaired electron and 91% of the atoms' spin on two O, it has 3 O at 1.47 to 1.52 Å, where B had 3 O at 1.38 Å. At a charge of +1, it has 4 O at 1.50 to 1.67 Å, where B had 3 O at 1.38 Å, and lies 0.8 Å off the site, and 2 O atoms have moved 0.7 to 0.8 Å off their sites, and two O have formed a bond of 1.53 Å.", "With self-interaction taken out, the study in r²SCAN traps a hole 2.47 eV from the valence-band top, at a charge of 0. Methods can differ by half an eV or more on such a carrier, even on one structure.", "No starting structure put a second hole into the first one's distortion, so a state with two may lie lower than any here, which would deepen its level or add one.", "In the study in r²SCAN, the last hole at a charge of +1 is bound hardly more deeply, if at all, than one that traps itself in the perfect crystal, which gains 0.97 eV with its self-interaction avoided. So it may belong or pass to the host, and that charge may not be stable. HSE06 often makes so wide a gap too narrow, by a few tenths of an eV or, in the widest, by over 2 eV, so levels may lie further from one edge or both than is given, and one just inside the true gap may be missed."]}, "run_times": {"this_property": ["Our DFT code, r²SCAN single point (28 atoms, 48 k-points): 10 s on 4 vCPUs (AMD EPYC).", "Our DFT code, HSE06 single point (28 atoms, 20 k-points): 38 s on 16 vCPUs (AMD EPYC).", "Our DFT code, r²SCAN single point with band energies (28 atoms, 108 k-points, bands at 4 k-points): 7 s on 16 vCPUs (AMD EPYC).", "Our DFT code, r²SCAN DFPT Γ-point phonons, permittivity and Born charges with their ground state (28 atoms, 48 k-points, further k-points of its own for the field's response): 37 s on 16 vCPUs (AMD EPYC).", "pydefect, finite-size charge corrections, 17 runs: 2 to 4 s each on 4 vCPUs, summing to 44 s.", "Its runs, timed or not, include those on the perfect crystal, and the semilocal search for the defect's structures."]}}